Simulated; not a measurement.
{"material": "amorphous Si₆₈C₂₂O₁₀ at 2.239 g/cm³", "nominal_atomic_percent": {"C": 22.0, "O": 10.0, "Si": 68.0}, "how_its_cells_were_made": "Learned potentials (NEPs) cooled 6 melts of about 100 atoms (starting temperature 3000 to 3600 K) at 6.6 to 32 K/ps, at the stated density. Of several coolings of each, the amorphous one of lowest energy was annealed by the learned potential PET-MAD. The amorphous ones were 6 from the NEP fitted to PBEsol. VASP, in r²SCAN+rVV10 without spin, then relaxed each glass's atoms at 0 K. Springs hindered gas molecules from forming while it was hot, and O from bonding to C or H. The density is an input. So fast a quench leaves far more dangling bonds than a real film has, and the composition may really crystallise or unmix.", "cell": "Number 6 of 6. One cell's values scatter about the glass's.", "atoms_in_the_cell": {"C": 22, "O": 10, "Si": 68}, "structure": {"method": "A learned potential's quench, last relaxed in r²SCAN+rVV10 by our DFT code.", "cubic_cell_side_angstrom": 12.007, "positions_angstrom": {"C": [[10.86, 1.11, 10.01], [9.89, 0.92, 2.05], [7.95, 11.68, 8.93], [0.15, 0.03, 0.53], [7.71, 2.06, 6.76], [11.24, 8.5, 11.11], [2.52, 0.11, 2.55], [10.35, 9.58, 1.75], [9.34, 11.03, 11.43], [2.84, 4.88, 9.51], [5.74, 11.56, 6.5], [11.81, 11.4, 3.78], [11.84, 3.95, 9.11], [8.32, 1.98, 11.54], [8.12, 8.64, 9.78], [7.15, 11.91, 1.64], [1.25, 9.62, 1.04], [10.68, 10.18, 8.6], [1.62, 5.07, 1.62], [4.71, 5.5, 0.75], [5.58, 3.42, 10.55], [8.18, 9.34, 6.74]], "O": [[1.81, 2.29, 8.03], [3.38, 3.08, 0.35], [10.22, 1.71, 4.82], [7.97, 0.63, 4.34], [5.61, 1.35, 8.67], [9.48, 11.86, 6.48], [5.9, 0.79, 11.3], [0.29, 2.15, 3.28], [5.93, 2.67, 1.18], [3.57, 1.11, 10.37]], "Si": [[2.61, 4.6, 3.26], [7.63, 3.45, 10.4], [1.91, 9.57, 6.43], [11.88, 8.76, 7.83], [2.21, 7.73, 4.86], [9.04, 5.33, 11.14], [8.55, 12.0, 2.91], [1.8, 3.24, 0.84], [7.88, 7.9, 3.34], [6.82, 1.41, 0.52], [9.94, 9.51, 10.29], [0.93, 11.24, 2.11], [10.87, 2.45, 8.61], [8.61, 3.26, 8.04], [11.86, 11.61, 9.28], [0.08, 7.43, 9.87], [9.8, 4.79, 1.38], [6.36, 9.77, 6.14], [2.92, 0.47, 4.36], [5.25, 0.61, 4.94], [6.19, 2.86, 5.78], [9.23, 8.74, 5.17], [3.81, 11.31, 1.42], [11.73, 1.71, 11.72], [0.99, 11.61, 5.4], [6.58, 6.21, 6.48], [3.87, 8.2, 10.85], [1.92, 2.07, 2.91], [9.42, 5.81, 7.64], [8.09, 7.85, 7.98], [4.75, 5.65, 2.72], [9.12, 10.77, 7.67], [0.22, 6.49, 4.39], [3.38, 11.58, 11.05], [5.51, 6.57, 11.29], [9.75, 2.39, 0.82], [4.38, 10.23, 7.3], [11.06, 1.11, 3.51], [8.12, 5.58, 2.94], [10.44, 11.36, 0.87], [2.27, 6.49, 10.3], [6.76, 0.62, 7.75], [5.1, 1.67, 10.17], [11.94, 6.1, 1.96], [4.92, 3.68, 0.28], [11.69, 8.53, 0.9], [1.57, 3.78, 8.79], [4.74, 4.81, 9.53], [10.19, 10.26, 3.55], [7.02, 10.25, 10.0], [7.89, 7.4, 11.29], [9.07, 0.55, 10.4], [5.23, 4.58, 7.2], [5.91, 9.15, 3.85], [1.07, 10.84, 11.39], [2.83, 6.11, 0.59], [6.51, 4.88, 4.44], [2.0, 5.33, 5.47], [3.01, 8.87, 1.08], [10.85, 5.44, 9.52], [8.9, 1.12, 5.61], [7.65, 10.6, 0.28], [8.61, 8.76, 1.29], [10.76, 7.24, 6.14], [5.71, 11.36, 2.78], [4.66, 10.08, 9.67], [3.92, 7.9, 3.2], [0.61, 1.15, 7.51]]}}, "density": {"method": "It's an input.", "g_per_cm3": 2.24}, "pressure": {"method": "The static pressure at that density, in r²SCAN+rVV10 by our DFT code.", "known_error": "It was within 1.5 GPa of VASP's in 19 films. It depends on the quench, and isn't a prediction of a deposited film's stress.", "gpa": -8.4}, "thermal_conductivity": {"method": "Calculated by the harmonic theory of Allen and Feldman, in r²SCAN+rVV10 without spin, by our plane-wave PAW DFT code. That relaxed the cell's atoms again at its volume, to 0.003 eV/Å, and found its force constants by perturbation theory, at 500 eV and the k-point (¼, ¼, ¼). They were interpolated to 4×4×4 wavevectors. The long-ranged forces of the Born charges are left out in this cell, where the filled and empty levels at that k-point, which may be a defect's, lie within 0.5 eV, and the levels there are smeared by 0.05 eV. A mode's diffusivity sums its couplings to the others by the heat flux, and we gave that sum's delta function a Gaussian's standard deviation of 1.2 meV, which is four spacings of the lower half of the modes. The modes have Bose–Einstein statistics, and the structure is frozen at every temperature. Anharmonicity, the long free paths of sound waves, any electrons' heat and a film's interfaces are left out.", "known_error": "It failed its check, and can read far too low. For 17 films of silicon nitride, silicon and carbon at room temperature, it gave a median 0.7 of the measured value, and 0.4 to 1.0 for eight in ten. It told them apart no better than one constant does. Hydrogenated silicon came out at a third of the measured value, and a bulk diamond-like carbon at under a tenth. Three carbon films read 0.8 to 1.5 at room temperature, and 0.4 to 0.9 at 100 K.", "cautions": ["Some of these results are doubtful; see the notes after them."], "at_300_k_w_per_m_k": 0.668, "along_x_y_and_z_at_300_k_w_per_m_k": [0.675, 0.632, 0.698], "by_temperature_w_per_m_k": {"100 K": 0.359, "150 K": 0.5, "200 K": 0.584, "250 K": 0.636, "300 K": 0.668, "400 K": 0.705, "500 K": 0.725, "600 K": 0.736}, "notes_on_the_results": {"cautions": ["In this cell, halving or doubling the Gaussian changes the value at 100 K by 12%."]}}, "notes_on_the_results": {"remarks": ["The cells that count have small voids, as 2% of their volume lies over 2.5 Å from any atom."]}, "run_times": ["r²SCAN+rVV10 relaxation, perturbation theory and Allen–Feldman sums in our DFT code (100 atoms): 617 s on 16 vCPUs (AMD EPYC)."]}